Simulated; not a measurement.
{"formula": "Ga3O3N", "space_group": "P-6", "property": "elastic stiffness", "method": {"name": "r²SCAN, from the stresses under strains of about 1% with the atoms relaxed, at 0 K", "program": "dft", "known_error": "In our tests of r²SCAN on semiconductors and insulators without moments, the bulk modulus was typically 6% from the measured one (167 crystals), and the shear modulus 4%, mostly too high (57)."}, "notes": ["The constants are the independent ones, in Voigt's notation, with x along a and y in the plane of a and b.", "The first three moduli are a polycrystal's, as Hill's means of Reuss's and Voigt's bounds, and they give the sound speeds and the Debye temperature. The hydrostatic bulk modulus is a single crystal's, in the limit of zero pressure. The minimum conductivity is Cahill's estimate of what vibrations alone would carry in the same solid fully disordered, at high temperature, and isn't the crystal's.", "An elastically stable crystal can still have unstable vibrations.", "The remaining notes are on the crystal's structure and ground state.", "The gap in r²SCAN is typically 20 to 30% too narrow, by our tests."], "caution": "The crystal's structure or ground state is in some doubt; see the notes after the results.", "structure": {"cell": {"a": 8.145, "c": 6.294}, "sites": [["Ga", "3j", 0.2621, 0.0998, 0], ["Ga", "3k", 0.2551, 0.0966, 0.5], ["Ga", "6l", 0.0709, 0.5721, 0.244], ["O", "1a", 0, 0, 0], ["O", "2h", "1/3", "2/3", 0.2698], ["O", "3k", 0.3784, 0.3653, 0.5], ["O", "6l", 0.3347, 0.027, 0.253], ["N", "1b", 0, 0, 0.5], ["N", "3j", 0.0036, 0.6452, 0]], "relaxed_in": "r²SCAN", "starting_structure": "a calculated one from the Alexandria database"}, "values": {"bulk_modulus_GPa": 149, "shear_modulus_GPa": 45.8, "young_modulus_GPa": 125, "poisson_ratio": 0.36, "elastically_stable": true, "elastic_constants_GPa": {"C11": 205, "C12": 129, "C13": 96.3, "C33": 296, "C44": 38.1}, "density_g_per_cm3": 4.98, "hydrostatic_bulk_modulus_GPa": 149, "bulk_modulus_bounds_GPa": [149, 150], "shear_modulus_bounds_GPa": [43.0, 48.5], "universal_anisotropy_index": 0.65, "bulk_over_shear_modulus": 3.26, "young_moduli_along_x_y_z_GPa": [119, 119, 241], "linear_compressibilities_along_x_y_z_per_TPa": [2.49, 2.49, 1.76], "longitudinal_sound_speed_km_per_s": 6.5, "transverse_sound_speed_km_per_s": 3.03, "mean_sound_speed_km_per_s": 3.41, "debye_temperature_K": 433, "minimum_lattice_thermal_conductivity_W_per_m_K": 1.3}, "ground_state": {"method": "r²SCAN", "program": "dft", "energy_above_hull_meV_per_atom": 72, "magnetic_order": "none"}, "notes_on_the_results": {"notes": ["The remaining notes are on the crystal's structure and ground state.", "Another structure of this formula, one from the Materials Project in space group R-3m, lies 23 meV per atom below the crystal."]}, "run_times": {"this_property": ["r²SCAN relaxation in a fixed cell for the elastic constants, 5 runs (28 atoms, 80 k-points): from 18 s (4 steps) to 67 s (5 steps) on 16 vCPUs (AMD EPYC), summing to 3.2 min."]}}